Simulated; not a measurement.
{"formula": "C14H12CuN2O8S2", "space_group": "P-1", "property": "relaxed structure and formation energy", "method": {"name": "r²SCAN+rVV10", "program": "dft", "known_error": "On molecular and organic crystals with hydrogen in our tests, none with a Hubbard U, it put 14 formation energies 0.1 eV per atom below their measured enthalpies, and made volumes 5% too small, on average. Its competing phases and elements may have used any of our builds. Put on one zero, their energies agreed within 0.13 meV per atom in nine of ten, but about one magnetic run in fifty ended in another state."}, "notes": ["The hull is built from a list of measured and predicted phases of these elements, in the same method. Most of those were relaxed by a learned potential and then loosely by DFT, which in a few left the potential's cell as it was.", "In our tests the cohesive energies of 22 transition metals missed by 0.4 eV per atom on average, and a compound carries its elements' errors in proportion.", "The formation energy leaves out zero-point energy, which matters with so much hydrogen.", "An organic compound can lie far above the hull and still keep, since its bonds change only over high barriers.", "The groups are judged by their atoms' distances, and leave out bonds to metals.", "A label such as H1 counts that element's sites, in the structure's order.", "The formation energy is relative to N₂ molecules, H₂ molecules, fcc Cu, graphite, O₂ molecules and orthorhombic S₈.", "Our list of phases has no other structure of this formula, so none was compared.", "r²SCAN binds monovalent Cu in oxides too weakly against divalent Cu and the metal, by about 0.1 eV for each Cu atom in our test against measurement. So it makes Cu₂O unstable against CuO and Cu, though the real one is stable.", "Without a U, the gap in r²SCAN+rVV10 of a compound with moments on an open d shell can be several times too narrow.", "r²SCAN+rVV10 can choose the wrong magnetic order, or give one to a crystal that really has none."], "caution": "Some of these results are doubtful; see the notes after them.", "values": {"formation_energy_eV_per_atom": -0.387, "energy_above_hull_meV_per_atom": 260, "cohesive_energy_eV_per_atom": 4.97, "band_gap_eV": 1.95, "gap_is_direct": false, "least_direct_gap_eV": 1.97, "density_g_per_cm3": 2.04, "volume_Å3_per_atom": 9.7, "magnetic_order": "ferromagnetic", "kind_of_order_is_decided_in_this_method": false, "net_moment_μB_per_formula_unit": 1.0, "covalent_groups_of_non_metals_per_formula_unit": {"C7H4NO3S": 2, "H2O": 2}, "dimensions_of_bonding": 1, "is_polar": false, "nearest_neighbours_Å": {"H–O": 0.97, "H–C": 1.08, "C–O": 1.24, "N–C": 1.37, "C–C": 1.38, "O–S": 1.44, "Cu–O": 1.94}, "neighbours": {"N": "1 C at 1.37 Å, 1 S at 1.65 Å (C–N–S 111°) and 1 Cu at 2.04 Å", "H1": "1 O at 1.01 Å, facing 1 O at 1.55 Å (O–H···O 158°)", "H2, H3, H5 and H6": "1 C at 1.08 Å", "H4": "1 O at 0.97 Å, facing 1 O at 2.02 Å (O–H···O 131°)", "Cu": "4 O (2 at 1.94 and 2 at 2.47 Å) and 2 N at 2.04 Å [CuO₄N₂ octahedron, uneven bonds, angles 86 to 94°]", "C1, C3, C4 and C6": "1 H at 1.08 Å and 2 C at 1.38 to 1.39 Å (C–C–C 117 to 121°)", "C2": "1 O at 1.24 Å, 1 N at 1.37 Å and 1 C at 1.48 Å", "C5": "3 C (1 at 1.38, 1 at 1.39 and 1 at 1.48 Å)", "C7": "2 C at 1.38 and 1.39 Å (123° apart) and 1 S at 1.75 Å", "O1": "2 H at 0.97 and 1.01 Å (111° apart) and 1 Cu at 1.94 Å", "O2": "1 S at 1.44 Å", "O3": "1 C at 1.24 Å", "O4": "1 S at 1.46 Å and 1 Cu at 2.47 Å (S–O–Cu 134°)", "S": "2 O at 1.44 and 1.46 Å (115° apart), 1 N at 1.65 Å and 1 C at 1.75 Å"}, "lowest_mixture_of_other_formulas": [{"formula": "NH4HCO3", "space_group": "Pccn", "share_of_atoms": 0.513, "formation_energy_eV_per_atom": -0.965, "structure_is_from": "the Materials Project"}, {"formula": "C", "share_of_atoms": 0.295}, {"formula": "CuS2", "space_group": "Pnnm", "share_of_atoms": 0.077, "formation_energy_eV_per_atom": -0.214, "structure_is_from": "the Materials Project"}, {"formula": "H2O", "space_group": "R-3", "share_of_atoms": 0.077, "formation_energy_eV_per_atom": -1.067, "structure_is_from": "the Materials Project"}, {"formula": "CO2", "space_group": "Pa-3", "share_of_atoms": 0.038, "formation_energy_eV_per_atom": -1.384, "structure_is_from": "the Materials Project"}], "energy_above_that_mixture_meV_per_atom": 260}, "measured": ["Measured at 100 K: a = 4.917 Å, b = 7.883 Å, c = 10.573 Å, α = 96.17°, β = 102.30° and γ = 99.21° (Acta Crystallographica E, 2007; COD 2215592). The relaxed volume is 3.2% smaller. In the measured cell, the relaxed fractional coordinates put every atom but H within 0.13 Å of its measured place, and every H within 0.19 Å. A measured place of H is often rough, above all where it was found with X-rays, which hardly see H and put it too near the atom that it is bonded to.", "Measured: volume 10.02 Å³/atom (100 K, diffraction)."], "structure": {"cell": {"a": 4.892, "b": 7.911, "c": 10.329, "alpha": 96.57, "beta": 103.49, "gamma": 99.66}, "sites": [["N", "2i", 0.1969, 0.1186, 0.8709], ["H", "2i", 0.0025, 0.6845, 0.9819], ["H", "2i", 0.0905, 0.6374, 0.4789], ["H", "2i", 0.1978, 0.3693, 0.3675], ["H", "2i", 0.2719, 0.7747, 0.9286], ["H", "2i", 0.2744, 0.9246, 0.4272], ["H", "2i", 0.5054, 0.3882, 0.2093], ["Cu", "1a", 0, 0, 0], ["C", "2i", 0.2235, 0.6455, 0.4086], ["C", "2i", 0.2572, 0.2923, 0.8644], ["C", "2i", 0.2858, 0.4955, 0.3469], ["C", "2i", 0.3293, 0.809, 0.3817], ["C", "2i", 0.4371, 0.3334, 0.7705], ["C", "2i", 0.4576, 0.5046, 0.257], ["C", "2i", 0.4983, 0.8141, 0.2915], ["O", "2i", 0.0773, 0.7779, 0.9326], ["O", "2i", 0.0988, 0.9019, 0.6531], ["O", "2i", 0.1759, 0.4054, 0.9305], ["O", "2i", 0.4718, 0.0879, 0.1658], ["S", "2i", 0.325, 0.0061, 0.7624]], "relaxed_in": "r²SCAN+rVV10", "before_relaxation": {"source": "a measured one from the Crystallography Open Database", "space_group": "P-1", "cell": {"a": 4.917, "b": 7.883, "c": 10.573, "alpha": 96.17, "beta": 102.3, "gamma": 99.21}, "sites": [["N", "2i", 0.2034, 0.1183, 0.872], ["H", "2i", 0.033, 0.699, 0.982], ["H", "2i", 0.1072, 0.6429, 0.4684], ["H", "2i", 0.2059, 0.3925, 0.3688], ["H", "2i", 0.241, 0.768, 0.933], ["H", "2i", 0.2828, 0.915, 0.4181], ["H", "2i", 0.4909, 0.4047, 0.2183], ["Cu", "1a", 0, 0, 0], ["C", "2i", 0.2194, 0.6507, 0.4079], ["C", "2i", 0.2647, 0.2928, 0.8644], ["C", "2i", 0.2799, 0.4993, 0.3481], ["C", "2i", 0.3235, 0.8136, 0.3791], ["C", "2i", 0.4452, 0.3324, 0.7709], ["C", "2i", 0.4496, 0.5056, 0.2579], ["C", "2i", 0.4914, 0.8158, 0.2889], ["O", "2i", 0.0909, 0.7789, 0.9419], ["O", "2i", 0.1163, 0.9006, 0.6636], ["O", "2i", 0.1844, 0.4073, 0.9285], ["O", "2i", 0.4632, 0.0879, 0.1623], ["S", "2i", 0.3352, 0.0058, 0.7676]]}}, "notes_on_the_results": {"notes": ["DFT reaches this structure both by itself and after a learned potential has taken the relaxation's first steps. No distortion of lower symmetry was looked for, except any that an order of spins or orbitals brings, so the crystal may be unstable against one.", "The lowest orders that were compared lie within 1 meV per magnetic atom of each other, so in this method the crystal would order only below about 10 K, if at all, unless other pairs of spins couple more strongly.", "Through its 2 N and 4 O, Cu shares corners with 4 S. Through its 1 N and 2 O, S shares corners with 2 Cu. That count leaves out C.", "The strongest bonds, judged by their lengths, form chains, and the shortest contact between those is H–H at 2.33 Å. Between atoms other than H it is O–O at 2.97 Å.", "The magnetic order is undecided, since the lowest states are too close to rank with confidence.", "The band gap is indirect, from the zone-boundary point k = (0.5, 0, 0) to Γ. Both edges of the gap belong to the minority spin. The least direct gap within one spin lies at the zone-boundary point k = (0.5, 0, 0). Here k is in the reciprocal axes of the conventional cell."]}, "run_times": {"relaxation_and_ground_state": ["The learned potential PET-MAD, first guess at the structure, which DFT may not use (39 atoms): 23 s on 4 vCPUs (AMD EPYC).", "r²SCAN+rVV10 single point, 15 runs: from 6 s (39 atoms, 16 k-points, light settings) to 15 s (78 atoms, 12 k-points, spin-polarised, light settings) on 16 vCPUs (AMD EPYC), summing to 2.9 min.", "r²SCAN+rVV10 relaxation, 6 runs (spin-polarised): from 17 s (39 atoms, 30 k-points, 2 steps) to 57 s (78 atoms, 60 k-points, 2 steps) on 16 vCPUs (AMD EPYC), summing to 3.8 min.", "r²SCAN+rVV10 single point with band energies, 2 runs (39 atoms, 120 k-points, spin-polarised): 37 s (bands at 38 k-points) and 55 s (bands at 105 k-points) on 16 vCPUs (AMD EPYC).", "Together these used 2.2 vCPU-hours."]}}